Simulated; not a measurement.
{"formula": "C12H20N2O5", "space_group": "P-1", "property": "electric field gradients and quadrupole couplings", "method": {"name": "r²SCAN+rVV10", "program": "dft", "known_error": "In our tests on 74 crystals, 83 quadrupole couplings of various elements lay typically 10% from the measured ones, and within 25% four times in five, though small ones can be far off."}, "notes": ["The gradients are for atoms at rest. Vzz is the tensor's principal value of largest size. A coupling is the size of eQVzz/h, for the isotope's tabulated quadrupole moment Q (Stone, IAEA, INDC(NDS)-0833, 2021). A site's number counts its element's sites in the structure's order.", "Our tests had no ²H, and no ¹⁴N in a molecule. Where water or a CH₃, NH₃ or NH₄ group turns, a measured coupling is an average, and can be far smaller."], "caution": "Some of these results are doubtful; see the notes after them.", "structure": {"cell": {"a": 4.797, "b": 11.391, "c": 11.389, "alpha": 82.84, "beta": 91.94, "gamma": 80.9}, "sites": [["C", "2i", 0.0096, 0.3804, 0.2352], ["C", "2i", -0.0136, 0.8569, 0.4611], ["C", "2i", 0.0518, 0.6178, 0.2886], ["C", "2i", 0.1288, 0.4485, 0.646], ["C", "2i", 0.1435, 0.5739, 0.6748], ["C", "2i", 0.1825, 0.4479, 0.1687], ["C", "2i", 0.2037, 0.5715, 0.1992], ["C", "2i", 0.2791, 0.8402, 0.9427], ["C", "2i", 0.2613, 0.8495, 0.074], ["C", "2i", 0.2997, 0.8297, 0.4945], ["C", "2i", 0.3679, 0.7518, 0.6134], ["C", "2i", 0.4493, 0.7446, 0.1495], ["H", "2i", -0.0012, 0.709, 0.7854], ["H", "2i", 0.1031, 0.2264, 0.5319], ["H", "2i", 0.0409, 0.8547, 0.0979], ["H", "2i", 0.0564, 0.7087, 0.3063], ["H", "2i", 0.1221, 0.0861, 0.4781], ["H", "2i", 0.1609, 0.9208, 0.89], ["H", "2i", 0.1861, 0.7631, 0.9216], ["H", "2i", 0.2537, 0.0491, 0.675], ["H", "2i", 0.2475, 0.7913, 0.6822], ["H", "2i", 0.3326, 0.9319, 0.0938], ["H", "2i", 0.2388, 0.9917, 0.3002], ["H", "2i", 0.3327, 0.2565, 0.875], ["H", "2i", 0.3839, 0.9125, 0.4998], ["H", "2i", 0.4154, 0.585, 0.5466], ["H", "2i", 0.4117, 0.7842, 0.4266], ["H", "2i", 0.4084, 0.2536, 0.3612], ["H", "2i", 0.4429, 0.7558, 0.2431], ["H", "2i", 0.3685, 0.2601, 0.0891], ["H", "2i", 0.4731, 0.583, 0.0699], ["H", "2i", 0.3955, 0.0822, 0.2196], ["O", "2i", -0.0525, 0.9156, 0.3417], ["O", "2i", 0.279, 0.4107, 0.5672], ["O", "2i", 0.3253, 0.4108, 0.086], ["O", "2i", 0.5657, 0.8269, 0.9087], ["O", "2i", 0.4105, 0.028, 0.2945], ["N", "2i", 0.3124, 0.6309, 0.6083], ["N", "2i", 0.3798, 0.6276, 0.1343]], "relaxed_in": "r²SCAN+rVV10", "starting_structure": "a measured one from the Crystallography Open Database"}, "values": {"sites": {"C1": {"Vzz_1e21_V_per_m2": -0.161, "asymmetry": 0.55}, "C2": {"Vzz_1e21_V_per_m2": 3.92, "asymmetry": 0.18}, "C3": {"Vzz_1e21_V_per_m2": 0.46, "asymmetry": 0.78}, "C4": {"Vzz_1e21_V_per_m2": 3.67, "asymmetry": 0.51}, "C5": {"Vzz_1e21_V_per_m2": 3.57, "asymmetry": 0.69}, "C6": {"Vzz_1e21_V_per_m2": 3.66, "asymmetry": 0.6}, "C7": {"Vzz_1e21_V_per_m2": 3.28, "asymmetry": 0.81}, "C8": {"Vzz_1e21_V_per_m2": 3.82, "asymmetry": 0.15}, "C9": {"Vzz_1e21_V_per_m2": 0.68, "asymmetry": 0.69}, "C10": {"Vzz_1e21_V_per_m2": 0.77, "asymmetry": 0.87}, "C11": {"Vzz_1e21_V_per_m2": 3.25, "asymmetry": 0.21}, "C12": {"Vzz_1e21_V_per_m2": 3.3, "asymmetry": 0.29}, "H1": {"Vzz_1e21_V_per_m2": 2.96, "asymmetry": 0.12, "isotope": "2H", "quadrupole_coupling_size_MHz": 0.205, "highest_NQR_line_MHz": 0.159}, "H2": {"Vzz_1e21_V_per_m2": 2.53, "asymmetry": 0.07, "isotope": "2H", "quadrupole_coupling_size_MHz": 0.175, "highest_NQR_line_MHz": 0.134}, "H3": {"Vzz_1e21_V_per_m2": 2.74, "asymmetry": 0.02, "isotope": "2H", "quadrupole_coupling_size_MHz": 0.189, "highest_NQR_line_MHz": 0.143}, "H4": {"Vzz_1e21_V_per_m2": 2.85, "asymmetry": 0.11, "isotope": "2H", "quadrupole_coupling_size_MHz": 0.197, "highest_NQR_line_MHz": 0.153}, "H5": {"Vzz_1e21_V_per_m2": 2.62, "asymmetry": 0.07, "isotope": "2H", "quadrupole_coupling_size_MHz": 0.181, "highest_NQR_line_MHz": 0.139}, "H6": {"Vzz_1e21_V_per_m2": 2.69, "asymmetry": 0.07, "isotope": "2H", "quadrupole_coupling_size_MHz": 0.186, "highest_NQR_line_MHz": 0.142}, "H7": {"Vzz_1e21_V_per_m2": 2.68, "asymmetry": 0.05, "isotope": "2H", "quadrupole_coupling_size_MHz": 0.185, "highest_NQR_line_MHz": 0.141}, "H8": {"Vzz_1e21_V_per_m2": 3.04, "asymmetry": 0.18, "isotope": "2H", "quadrupole_coupling_size_MHz": 0.21, "highest_NQR_line_MHz": 0.167}, "H9": {"Vzz_1e21_V_per_m2": 2.77, "asymmetry": 0.08, "isotope": "2H", "quadrupole_coupling_size_MHz": 0.191, "highest_NQR_line_MHz": 0.147}, "H10": {"Vzz_1e21_V_per_m2": 2.71, "asymmetry": 0.02, "isotope": "2H", "quadrupole_coupling_size_MHz": 0.187, "highest_NQR_line_MHz": 0.141}, "H11": {"Vzz_1e21_V_per_m2": 3.46, "asymmetry": 0.13, "isotope": "2H", "quadrupole_coupling_size_MHz": 0.239, "highest_NQR_line_MHz": 0.188}, "H12": {"Vzz_1e21_V_per_m2": 2.73, "asymmetry": 0.08, "isotope": "2H", "quadrupole_coupling_size_MHz": 0.189, "highest_NQR_line_MHz": 0.145}, "H13": {"Vzz_1e21_V_per_m2": 2.76, "asymmetry": 0.03, "isotope": "2H", "quadrupole_coupling_size_MHz": 0.191, "highest_NQR_line_MHz": 0.144}, "H14": {"Vzz_1e21_V_per_m2": 3.08, "asymmetry": 0.14, "isotope": "2H", "quadrupole_coupling_size_MHz": 0.213, "highest_NQR_line_MHz": 0.167}, "H15": {"Vzz_1e21_V_per_m2": 2.71, "asymmetry": 0.02, "isotope": "2H", "quadrupole_coupling_size_MHz": 0.187, "highest_NQR_line_MHz": 0.141}, "H16": {"Vzz_1e21_V_per_m2": 2.69, "asymmetry": 0.05, "isotope": "2H", "quadrupole_coupling_size_MHz": 0.186, "highest_NQR_line_MHz": 0.142}, "H17": {"Vzz_1e21_V_per_m2": 2.72, "asymmetry": 0.07, "isotope": "2H", "quadrupole_coupling_size_MHz": 0.188, "highest_NQR_line_MHz": 0.144}, "H18": {"Vzz_1e21_V_per_m2": 2.98, "asymmetry": 0.19, "isotope": "2H", "quadrupole_coupling_size_MHz": 0.206, "highest_NQR_line_MHz": 0.164}, "H19": {"Vzz_1e21_V_per_m2": 3.18, "asymmetry": 0.16, "isotope": "2H", "quadrupole_coupling_size_MHz": 0.22, "highest_NQR_line_MHz": 0.174}, "H20": {"Vzz_1e21_V_per_m2": 3.29, "asymmetry": 0.13, "isotope": "2H", "quadrupole_coupling_size_MHz": 0.227, "highest_NQR_line_MHz": 0.178}, "O1": {"Vzz_1e21_V_per_m2": -15.8, "asymmetry": 0.94, "isotope": "17O", "quadrupole_coupling_size_MHz": 9.79, "highest_NQR_line_MHz": 2.61}, "O2": {"Vzz_1e21_V_per_m2": -15.4, "asymmetry": 0.15, "isotope": "17O", "quadrupole_coupling_size_MHz": 9.56, "highest_NQR_line_MHz": 2.85}, "O3": {"Vzz_1e21_V_per_m2": -13.7, "asymmetry": 0.44, "isotope": "17O", "quadrupole_coupling_size_MHz": 8.5, "highest_NQR_line_MHz": 2.46}, "O4": {"Vzz_1e21_V_per_m2": -15.5, "asymmetry": 0.96, "isotope": "17O", "quadrupole_coupling_size_MHz": 9.6, "highest_NQR_line_MHz": 2.55}, "O5": {"Vzz_1e21_V_per_m2": -13.1, "asymmetry": 0.81, "isotope": "17O", "quadrupole_coupling_size_MHz": 8.11, "highest_NQR_line_MHz": 2.21}, "N1": {"Vzz_1e21_V_per_m2": -4.82, "asymmetry": 0.57, "Vzz_axis": "at 90° to the line to its nearest atom, an H", "isotope": "14N", "quadrupole_coupling_size_MHz": 2.38, "highest_NQR_line_MHz": 2.13}, "N2": {"Vzz_1e21_V_per_m2": -5.76, "asymmetry": 0.45, "Vzz_axis": "at 90° to the line to its nearest atom, an H", "isotope": "14N", "quadrupole_coupling_size_MHz": 2.84, "highest_NQR_line_MHz": 2.45}}}, "ground_state": {"method": "r²SCAN+rVV10", "program": "dft", "energy_above_hull_meV_per_atom": 154, "magnetic_order": "none"}, "notes_on_the_results": {"notes": ["By Löwdin's projections, N1's p orbital along the axis of Vzz holds 1.49 electrons, and the two across it 1.25 each on average; N2's p orbital along the axis of Vzz holds 1.53 electrons, and the two across it 1.24 each on average. These counts move charge from anions to cations, so they compare only between sites with like neighbours, and to about 0.03 electron. In our tests such counts followed large changes of a gradient, but not always those of about 10%.", "Where the asymmetry is near 1, Vzz's sign and axis say little.", "The remaining notes are on the crystal's structure and ground state.", "The crystal's relaxation moved far from the starting structure.", "Its volume ends 9% smaller than in the measured structure from which it began. The calculation leaves out thermal and zero-point expansion.", "In our tests on crystals of molecules, so narrow a gap in r²SCAN+rVV10 was typically 25 to 40% narrower than HSE06's, which may itself be too narrow."]}, "run_times": {"this_property": ["r²SCAN+rVV10 single point with electric field gradients (78 atoms, 72 k-points): 37 s on 16 vCPUs (Intel Xeon).", "r²SCAN+rVV10 single point (78 atoms, 72 k-points): 80 s on 16 vCPUs (Intel Xeon).", "Together these used 31 vCPU-minutes."]}}